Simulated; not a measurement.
{"formula": "CsMnInBr4", "space_group": "P2_1/m", "property": "magnetic ordering temperature, exchange couplings and magnons", "method": {"name": "r²SCAN+U+rVV10 (U = 1.7 eV on Mn) fit to collinear orders' energies, with a classical Monte Carlo", "program": "The DFT code and UppASD 6.0.2", "known_error": "On oxides and fluorides with a U it was mostly too low, and came within a quarter of the measured ordering temperature for 7 of 9 in our first test but only 1 of 11 in a second, where it gave 0.1 to 2 times the measured one, and it was far too high for a ferromagnetic iodide."}, "notes": ["The couplings are from the energies of collinear orders, with the relaxed crystal held. 15 runs were made, in cells of up to 28 atoms. The k-meshes have 12 to 24 points.", "The Curie–Weiss temperature is much rougher than an ordering temperature, and can have the wrong sign where couplings compete.", "A coupling's neighbours are the number of such pairs that an atom of its first site has, on average.", "With the same couplings, quantum spins S would have mean-field and Curie–Weiss temperatures (S + 1)/S times as large as these classical ones.", "With a U the couplings and magnons may still be too strong. Classical spins order too low, which can hide that in the temperature.", "The remaining notes are on the crystal's structure and ground state.", "In our tests on five chlorides and bromides, the gap in r²SCAN with a U was up to 1.5 eV too narrow.", "r²SCAN+U+rVV10 can choose the wrong magnetic order, or give one to a crystal that really has none."], "caution": "The crystal's structure or ground state is in some doubt; see the notes after the results.", "structure": {"cell": {"a": 6.508, "b": 7.603, "c": 10.812, "beta": 115}, "sites": [["Cs", "2e", 0.1828, 0.25, 0.4146], ["Mn", "2e", 0.6861, 0.25, 0.7984], ["In", "2e", 0.3514, 0.25, 1.0055], ["Br", "2e", 0.8685, 0.25, 0.6386], ["Br", "2e", 0.9092, 0.25, 0.0535], ["Br", "4f", 0.5643, 0.0166, 0.2638]], "relaxed_in": "r²SCAN+U+rVV10 (U = 1.7 eV on Mn)", "starting_structure": "a calculated one from the Alexandria database"}, "values": {"neel_temperature_K": 2.3, "mean_field_temperature_K": 4.6, "curie_weiss_temperature_K": -7.3, "model_keeps_the_order": true, "magnon_bandwidth_meV": null, "mean_spins_with_what_they_induce_μB": {"Mn": 5.0}, "chief_couplings": [{"pair": "Mn–Mn", "distance_Å": 5.92, "neighbours": 2, "spins": "opposed", "J_meV": -0.13}, {"pair": "Mn–Mn", "distance_Å": 6.51, "neighbours": 2, "spins": "parallel", "J_meV": 0.04}, {"pair": "Mn–Mn", "distance_Å": 6.95, "neighbours": 2, "spins": "opposed", "J_meV": -0.42}, {"pair": "Mn–Mn", "distance_Å": 6.98, "neighbours": 2, "spins": "opposed", "J_meV": -0.22}, {"pair": "Mn–Mn", "distance_Å": 7.6, "neighbours": 2, "spins": "parallel", "J_meV": -0.22}]}, "ground_state": {"method": "r²SCAN+U+rVV10", "program": "dft", "energy_above_hull_meV_per_atom": 57, "magnetic_order": "antiferromagnetic"}, "notes_on_the_results": {"notes": ["They are fitted to E = −Σ J e·e over pairs of unit vectors, so a positive J favours parallel spins. There are 6 couplings, out to 9.3 Å, which take in those of longer bonds. Of the couplings, 1 is too small to tell from none, and taken as none. The fit misses the energies by 0.01 meV per spin, where those energies span 1.5 meV per spin.", "All of one atom's couplings add up to: Mn +1.17 meV. In such a sum each counts as positive where it favours this order. In the model, parallel spins lie 1.5 meV per spin above this order, with the structure held.", "Cooled in UppASD, the model ends in a spiral or canted state, 0.01 meV per spin below this order. That gain is only 1.4% of the cooled state's energy. In that state the Mn–Mn pairs at 6.95 Å that are opposed in this order have a mean cosine of −0.87, and the Mn–Mn pairs at 7.60 Å that are parallel in this order have a mean cosine of +0.50. That is so near to this order that it counts as the same.", "Since this order isn't stable in the model, it has no magnons.", "The remaining notes are on the crystal's structure and ground state.", "The crystal's relaxation moved far from the starting structure."]}, "run_times": {"this_property": ["r²SCAN+U+rVV10 single point, 2 runs (14 atoms, 24 k-points, spin-polarised): 41 to 68 s each on 4 vCPUs (Intel Xeon).", "r²SCAN+U+rVV10 single point, 13 runs (28 atoms, 12 k-points, spin-polarised): 8 to 43 s each on 16 vCPUs, summing to 4.8 min.", "UppASD, classical Heisenberg Monte Carlo temperature scan with the model's ground state (2 spins and 10 couplings per cell, supercells of some thousands of spins): 31 s on 16 vCPUs (Intel Xeon).", "Together these used 92 vCPU-minutes."]}}